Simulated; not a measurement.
{"formula": "BaPt2Si2", "space_group": "C2/m", "property": "relaxed structure and formation energy", "method": {"name": "r²SCAN", "program": "our DFT code", "known_error": "On alloys and other crystals with few anions or none in our tests, it missed measured formation enthalpies by 0.05 eV per atom and volumes by 1.5% on average. Its competing phases and elements may have used any of our builds. Put on one zero, their energies agreed within 0.13 meV per atom in nine of ten, but about one magnetic run in fifty ended in another state."}, "notes": ["The values with spin–orbit coupling rest on a further run, with no atom moved. All the others leave it out. In our tests on six compounds, our DFT code and VASP differed by 0.01 eV per atom on average in the coupling's effect on the formation energy.", "The hull is built from a list of measured and predicted phases of these elements, in the same method. Most of those were relaxed by a learned potential and then loosely by DFT, which in a few left the potential's cell as it was.", "In our tests the cohesive energies of 22 transition metals missed by 0.4 eV per atom on average, and a compound carries its elements' errors in proportion.", "The states at the Fermi level are averaged over about 0.1 eV.", "The formation energy is relative to bcc Ba, fcc Pt and diamond Si."], "caution": "Some of these results are doubtful; see the notes after them.", "values": {"formation_energy_eV_per_atom": -0.935, "energy_above_hull_meV_per_atom": 101, "cohesive_energy_eV_per_atom": 5.48, "band_gap_eV": 0.0, "states_at_fermi_level_per_eV_per_atom": 0.28, "unenhanced_sommerfeld_coefficient_mJ_per_K2_per_mol_of_atoms": 0.65, "density_g_per_cm3": 8.63, "volume_Å3_per_atom": 22.46, "magnetic_order": "none", "formation_energy_with_spin_orbit_eV_per_atom": -0.913, "band_gap_with_spin_orbit_eV": 0.0, "states_at_fermi_level_with_spin_orbit_per_eV_per_atom": 0.28, "dimensions_of_bonding": 3, "is_polar": false, "nearest_neighbours_Å": {"Pt–Si": 2.41, "Ba–Si": 3.37}, "neighbours": {"Ba": "10 Si at 3.37 to 4.02 Å and 4 Pt at 3.45 Å [4 more Pt at 3.89 Å]", "Pt": "4 Si (2 at 2.41 and 2 at 2.44 Å), 3 Pt (2 at 2.85 and 1 at 2.88 Å) and 2 Ba at 3.45 Å", "Si": "4 Pt (2 at 2.41 and 2 at 2.44 Å), 4 Si (1 at 2.72, 1 at 3.87 and 2 at 3.92 Å) and 5 Ba at 3.37 to 4.02 Å"}, "lowest_mixture_of_other_formulas": [{"formula": "BaPt4Si4", "space_group": "I4/m", "share_of_atoms": 0.6, "formation_energy_eV_per_atom": -0.877, "structure_is_from": "Alexandria"}, {"formula": "BaPtSi", "space_group": "P2_13", "share_of_atoms": 0.4, "formation_energy_eV_per_atom": -1.078, "structure_is_from": "the Materials Project"}], "energy_above_that_mixture_meV_per_atom": 23}, "structure": {"cell": {"a": 5.589, "b": 6.927, "c": 6.262, "beta": 112.12}, "sites": [["Ba", "2a", 0, 0, 0], ["Pt", "4h", 0, 0.2081, 0.5], ["Si", "4i", 0.3728, 0, 0.6477]], "relaxed_in": "r²SCAN", "before_relaxation": {"source": "a guess, made by putting other elements into a known structure and scaling its cell", "space_group": "C2/m", "cell": {"a": 5.917, "b": 7.363, "c": 5.158, "beta": 114.91}, "sites": [["Ba", "2a", 0, 0, 0], ["Pt", "4h", 0, 0.2084, 0.5], ["Si", "4i", 0.3963, 0, 0.7253]]}}, "notes_on_the_results": {"notes": ["DFT reaches this structure both by itself and after a learned potential has taken the relaxation's first steps. No distortion of lower symmetry was looked for, except any that an order of spins or orbitals brings, so the crystal may be unstable against one.", "The crystal's relaxation moved far from the starting structure.", "The crystal lies 101 meV per atom above another structure of this formula, one built by analogy with a form of BaRu₂Ge₂, in space group C2/c. That structure has a formation energy of −1.036 eV per atom and 21.5 Å³ per atom, and is listed with 10 atoms in its primitive cell. On its own mesh of k-points, that structure's gap is zero in r²SCAN.", "No lower state came from starting with parallel spins.", "Its electrons could fill whole bands, but these overlap the next by at least 1.49 eV."]}, "run_times": {"relaxation_and_ground_state": ["The learned potential PET-MAD, first guess at the structure, which DFT may not use (5 atoms): 13 s on 4 vCPUs (AMD EPYC).", "Our DFT code, r²SCAN single point, 6 runs (5 atoms): from 5 s (100 k-points, spin-polarised) to 27 s (288 k-points, spin-polarised, light settings) on 4 vCPUs, summing to 79 s.", "Our DFT code, r²SCAN relaxation (5 atoms, 360 k-points, 6 steps): 9 s on 16 vCPUs (Intel Xeon).", "Our DFT code, r²SCAN relaxation, 2 runs (5 atoms): 16 s (144 k-points, 11 steps) and 21 s (128 k-points, 2 steps) on 4 vCPUs (Intel Xeon).", "Our DFT code, r²SCAN single point with band energies (5 atoms, 384 k-points, bands at 526 k-points): 13 s on 16 vCPUs (Intel Xeon).", "Our DFT code, r²SCAN single point with density of states (5 atoms, 180 k-points, 1,440-point k-mesh for the density of states): 14 s on 16 vCPUs (Intel Xeon).", "Our DFT code, r²SCAN+SOC single point with density of states (5 atoms, 180 k-points, 1,440-point k-mesh for the density of states): 31 s on 16 vCPUs (Intel Xeon).", "Together these used 26 vCPU-minutes."]}}